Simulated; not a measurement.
{"formula": "PbBrF", "space_group": "P4/nmm", "property": "relaxed structure and ground state", "method": {"name": "vdW-DF-cx", "program": "VASP 6.6.1", "in_general": "The crystal is relaxed with density functional theory in VASP, a plane-wave PAW code, using vdW-DF-cx, a nonlocal van der Waals functional, with spin. DFT starts from a learned potential's guess (PET-MAD or PET-OMat) where that lies near the starting structure, and from the starting structure too where the guess goes far. A few collinear magnetic orders are tried wherever a moment survives, and the relaxation keeps the starting symmetry unless such an order lowers it. All this is at 0 K, for perfectly ordered crystals, without zero-point energy, spin–orbit coupling or a Hubbard U. VASP gives the energies, forces and stresses, and our own optimiser moves the atoms and the cell, with the stress corrected for the finite cutoff.", "caveats": ["Spin–orbit coupling, which is left out, may narrow this gap. In our tests on 186 insulators with lead, pooled over methods from PBE and r²SCAN to hybrids and G₀W₀, it took 0.3 eV off the gap in the median, and up to 1.4."]}, "values": {"volume_Å3_per_atom": 21.83, "density_g_per_cm3": 7.76, "formation_energy_eV_per_atom": -1.695, "band_gap_eV": 2.55, "least_direct_gap_eV": 2.55, "magnetic_order": "none"}, "structure": {"origin_choice": 2, "cell": {"a": 4.167, "c": 7.543}, "sites": [["Pb", "2c", 0.25, 0.25, 0.1948], ["Br", "2c", 0.25, 0.25, 0.6468], ["F", "2a", 0.75, 0.25, 0]], "relaxed_in": "vdW-DF-cx", "starting_structure": "a measured one from the Crystallography Open Database", "before_relaxation": {"space_group": "P4/nmm", "origin_choice": 2, "cell": {"a": 4.18, "c": 7.59}, "sites": [["Pb", "2c", 0.25, 0.25, 0.195], ["Br", "2c", 0.25, 0.25, 0.65], ["F", "2a", 0.75, 0.25, 0]]}}, "measured": ["Measured at an unlisted temperature: a = 4.180 Å and c = 7.590 Å (Bannister, Mineralogical Magazine and Journal of the Mineralogical Society, 1935; COD 9011785). Cells that old were often given in kX units, and so may be 0.2% too short. The relaxed volume is 1.2% smaller. In the measured cell, the relaxed fractional coordinates put every atom within 0.03 Å of its measured place."], "notes_on_the_results": {"notes": ["Relaxed PbBrF: space group P4/nmm, 6 atoms in the primitive cell, 21.83 Å³ per atom, 7.76 g/cm³", "Neighbours: Pb has 4 F at 2.55 Å and 5 Br (4 at 3.18 and 1 at 3.41 Å). Br has 5 Pb (4 at 3.18 and 1 at 3.41 Å). F has 4 Pb at 2.55 Å.", "Formation energy: −1.695 eV per atom, from fcc Pb (space group Fm-3m), solid Br₂ (space group Cmce) and F₂ molecules.", "Magnetism: no moments survive from a start with parallel spins.", "Band gap (vdW-DF-cx): 2.55 eV, direct, at Z. Spin–orbit coupling, which is left out, may narrow this gap. In our tests on 186 insulators with lead, pooled over methods from PBE and r²SCAN to hybrids and G₀W₀, it took 0.3 eV off the gap in the median, and up to 1.4."]}, "run_times": {"this_calculation": ["VASP, vdW-DF-cx single point (6 atoms, 36 k-points, spin-polarised, light settings): 24 s on 16 vCPUs (Intel Xeon).", "The learned potential PET-OMat, finite-difference Hessian to precondition DFT's relaxation, 2 runs (6 atoms): 9 to 13 s each on 4 vCPUs (AMD EPYC).", "VASP, vdW-DF-cx relaxation, 2 runs (6 atoms): 66 s (36 k-points, 5 steps) and 80 s (150 k-points, 3 steps) on 16 vCPUs (AMD EPYC).", "VASP, vdW-DF-cx single point with band energies (6 atoms, 64 k-points, bands at 95 k-points): 57 s on 16 vCPUs (AMD EPYC).", "Together these used 62 vCPU-minutes."]}}